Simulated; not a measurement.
{"formula": "TaVSi4", "space_group": "P2", "property": "electric field gradients and quadrupole couplings", "method": {"name": "r²SCAN", "program": "dft", "known_error": "In our tests on 74 crystals, 83 quadrupole couplings of various elements lay typically 10% from the measured ones, and within 25% four times in five, though small ones can be far off."}, "notes": ["The gradients are for atoms at rest. Vzz is the tensor's principal value of largest size. A coupling is the size of eQVzz/h, for the isotope's tabulated quadrupole moment Q (Stone, IAEA, INDC(NDS)-0833, 2021). A site's number counts its element's sites in the structure's order.", "Spin–orbit coupling is left out, which can move the gradients at and beside Ta. In our tests it moved some heavy elements' by next to nothing, and Bi's in Bi₂Se₃ by over half."], "caution": "Some of these results are doubtful; see the notes after them.", "values": {"sites": {"Ta1": {"Vzz_1e21_V_per_m2": -7.1, "asymmetry": 0.55, "isotope": "181Ta", "quadrupole_coupling_size_MHz": 545, "highest_NQR_line_MHz": 113}, "Ta2": {"Vzz_1e21_V_per_m2": -8.42, "asymmetry": 0.14, "isotope": "181Ta", "quadrupole_coupling_size_MHz": 645, "highest_NQR_line_MHz": 138}, "Ta3": {"Vzz_1e21_V_per_m2": -8.95, "asymmetry": 0.02, "isotope": "181Ta", "quadrupole_coupling_size_MHz": 686, "highest_NQR_line_MHz": 147}, "V1": {"Vzz_1e21_V_per_m2": 2.32, "asymmetry": 0.56, "Vzz_axis": "towards a neighbouring Si", "isotope": "51V", "quadrupole_coupling_size_MHz": 2.92, "highest_NQR_line_MHz": 0.605}, "V2": {"Vzz_1e21_V_per_m2": -2.33, "asymmetry": 0.77, "Vzz_axis": "along a", "isotope": "51V", "quadrupole_coupling_size_MHz": 2.93, "highest_NQR_line_MHz": 0.589}, "V3": {"Vzz_1e21_V_per_m2": 2.22, "asymmetry": 0.7, "Vzz_axis": "towards a neighbouring Si", "isotope": "51V", "quadrupole_coupling_size_MHz": 2.8, "highest_NQR_line_MHz": 0.568}, "Si1": {"Vzz_1e21_V_per_m2": -1.93, "asymmetry": 0.71}, "Si2": {"Vzz_1e21_V_per_m2": -2.82, "asymmetry": 0.22}, "Si3": {"Vzz_1e21_V_per_m2": -2.09, "asymmetry": 0.8}, "Si4": {"Vzz_1e21_V_per_m2": -1.59, "asymmetry": 0.98}, "Si5": {"Vzz_1e21_V_per_m2": -3.09, "asymmetry": 0.2}, "Si6": {"Vzz_1e21_V_per_m2": -2.72, "asymmetry": 0.12}}}, "structure": {"cell": {"a": 4.651, "b": 12.892, "c": 4.672, "beta": 119.6}, "sites": [["Ta", "1a", 0, 0, 0], ["Ta", "1a", 0, 0.497, 0], ["Ta", "1c", 0.5, 0.6629, 0], ["V", "1b", 0, 0.33, 0.5], ["V", "1b", 0, 0.8332, 0.5], ["V", "1c", 0.5, 0.1633, 0], ["Si", "2e", 0.1778, 0.668, 0.3446], ["Si", "2e", 0.1807, 0.1676, 0.3482], ["Si", "2e", 0.3354, 0.4926, 0.6545], ["Si", "2e", 0.3369, 0.9993, 0.6615], ["Si", "2e", 0.3435, 0.8325, 0.1849], ["Si", "2e", 0.3449, 0.3265, 0.1769]], "relaxed_in": "r²SCAN", "starting_structure": "a calculated one from the Materials Project"}, "ground_state": {"method": "r²SCAN", "program": "dft", "energy_above_hull_meV_per_atom": 24, "magnetic_order": "none"}, "notes_on_the_results": {"notes": ["By Löwdin's projections, V1's d orbitals hold 4.21 electrons, and dxy + dx²−y² − (dxz + dyz)/2 − dz² is +0.14, with z along the axis of Vzz; V2's d orbitals hold 4.18 electrons, and dxy + dx²−y² − (dxz + dyz)/2 − dz² is −0.15, with z along the axis of Vzz; V3's d orbitals hold 4.19 electrons, and dxy + dx²−y² − (dxz + dyz)/2 − dz² is +0.14, with z along the axis of Vzz. These counts move charge from anions to cations, so they compare only between sites with like neighbours, and to about 0.03 electron. A positive imbalance makes Vzz more positive, but uneven p orbitals, which aren't counted, often outweigh it.", "At Ta1, Ta2, Ta3, Si1, Si2, Si3, Si4, Si5 and Si6, a coarser mesh of k-points may change the gradient by up to a quarter, or by 0.04 × 10²¹ V/m² where it is small.", "Where the asymmetry is near 1, Vzz's sign and axis say little."]}, "run_times": {"this_property": ["r²SCAN single point with electric field gradients, 2 runs (18 atoms): 26 s (384 k-points) and 43 s (768 k-points) on 16 vCPUs (AMD EPYC).", "r²SCAN single point (18 atoms, 384 k-points): 38 s on 16 vCPUs (AMD EPYC).", "Together these used 29 vCPU-minutes."]}}